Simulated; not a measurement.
{"formula": "Sc4PS4", "space_group": "I4/m", "property": "Bader charges", "method": {"name": "r²SCAN, with Bader's analysis of the density", "program": "our DFT code", "known_error": "In our tests on over 100 crystals, our DFT code's and VASP's mean charges of an element differed by 0.01 e in the median, and by about 0.3 e at most, in perchlorates, where our DFT code's match a calculation with all the electrons."}, "notes": ["A Bader charge is not an oxidation state: in a salt it's usually smaller, and in an alloy it also counts how the atoms share the space.", "Our own script averages the atoms' charges, and gives any maximum of the density on a bond between two like atoms of a non-metal or metalloid to those atoms.", "Electrons between the atoms, as in an electride, count as an atom's unless the density has a maximum there."], "structure": {"cell": {"a": 8.275, "c": 5.222}, "sites": [["Sc", "8h", 0.0999, 0.2895, 0], ["P", "2a", 0, 0, 0], ["S", "8h", 0.1923, 0.6008, 0]], "relaxed_in": "r²SCAN", "starting_structure": "a calculated one from the Alexandria database"}, "values": {"mean_charges_e": {"Sc": 1.77, "P": -1.51, "S": -1.39}, "mean_basin_volumes_Å3": {"Sc": 10.4, "P": 30.9, "S": 26.6}}, "ground_state": {"method": "r²SCAN", "program": "our DFT code", "energy_above_hull_meV_per_atom": 83, "magnetic_order": "none"}, "run_times": {"this_property": ["Our DFT code, r²SCAN single point with Bader charges (9 atoms, 500 k-points): 11 s on 4 vCPUs (AMD EPYC)."]}}